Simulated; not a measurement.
{"series": "Reductive elimination of H–Me from SiHMeZ2, in the gas", "what_changes": "the ligand Z, which stays", "about": "These values are gathered from the members' own records, and the series may have further members that aren't given here. A pair of members is compared in the methods that have both. The methods disagree on it if two put it in opposite orders, each by more than any stated margin, and it's otherwise too close to tell if one is within that margin. Signs are counted likewise. A percentage is null where the mean size is within the margin. Agreement between methods doesn't show that they're right.", "quantities": [{"quantity": "the reaction's enthalpy at 298 K, in kJ/mol", "methods_and_checks": ["Single points, in Gaussian bases, on PBE0-D3(BJ) structures, with shared vibrational and spin–orbit terms. CCSD(T) is in a triple-zeta basis, with MP2's correction to quadruple zeta. A member may never have been made. The check that follows covers only the members that are marked as within it. On 16 measured enthalpies of reductive elimination (of H2, CH4, SiH4 or a halogen, mostly from groups 13 and 14), ωB97M-V is off by a mean of 11 kJ/mol (3.7%), and passes the marks that were set beforehand."], "members": [{"member": "SiH3Me (Z = H)", "note": "It's within the check.", "ωB97M-V": 218.6, "PBE0-D3(BJ)": 233.9, "r²SCAN-D4": 239.8, "ωB97M(2)": 222.6, "CCSD(T)": 218.9}, {"member": "SiHMe3 (Z = Me)", "note": "It's within the check.", "ωB97M-V": 217.6, "PBE0-D3(BJ)": 229.5, "r²SCAN-D4": 234.9, "ωB97M(2)": 221.2, "CCSD(T)": 218.8}, {"member": "SiHMe(OEt)2 (Z = OEt, ethoxo)", "note": "It's within the check.", "ωB97M-V": 123.4, "PBE0-D3(BJ)": 135.3, "r²SCAN-D4": 139.0, "ωB97M(2)": 124.5, "CCSD(T)": 129.0}], "agreement": {"margin": 4.0, "all methods": {"on_each_member's_sign": {"agree": 3, "disagree": 0}, "on_each_pair's_order": {"agree": 2, "disagree": 0, "too_close_to_tell": 1}}, "PBE0-D3(BJ) against ωB97M-V": {"on_each_member's_sign": {"agree": 3, "disagree": 0}, "on_each_pair's_order": {"agree": 2, "disagree": 0, "too_close_to_tell": 1}, "mean_difference": 13.0, "mean_absolute_difference_as_percent_of_the_mean_size": 7.0, "mean_absolute_difference_in_changes_between_members_as_percent_of_their_mean_size": 3.6}, "r²SCAN-D4 against ωB97M-V": {"on_each_member's_sign": {"agree": 3, "disagree": 0}, "on_each_pair's_order": {"agree": 2, "disagree": 0, "too_close_to_tell": 1}, "mean_difference": 18.0, "mean_absolute_difference_as_percent_of_the_mean_size": 9.7, "mean_absolute_difference_in_changes_between_members_as_percent_of_their_mean_size": 5.9}, "ωB97M(2) against ωB97M-V": {"on_each_member's_sign": {"agree": 3, "disagree": 0}, "on_each_pair's_order": {"agree": 2, "disagree": 0, "too_close_to_tell": 1}, "mean_difference": 2.9, "mean_absolute_difference_as_percent_of_the_mean_size": 1.6, "mean_absolute_difference_in_changes_between_members_as_percent_of_their_mean_size": 3.0}, "CCSD(T) against ωB97M-V": {"on_each_member's_sign": {"agree": 3, "disagree": 0}, "on_each_pair's_order": {"agree": 2, "disagree": 0, "too_close_to_tell": 1}, "mean_difference": 2.37, "mean_absolute_difference_as_percent_of_the_mean_size": 1.3, "mean_absolute_difference_in_changes_between_members_as_percent_of_their_mean_size": 5.6}}}, {"quantity": "the saddle point's enthalpy over the separate reactants at 298 K, in kJ/mol", "methods_and_checks": ["Single points, in Gaussian bases, on PBE0-D3(BJ) structures, with shared vibrational and spin–orbit terms. CCSD(T) is in a triple-zeta basis, with MP2's correction to quadruple zeta. A member may never have been made. The check that follows covers only the members that are marked as within it. A check on 9 measured activation energies (of β-hydride elimination from alkyls of B, Al and Ga, and of the decay of SiH4, Si2H6 and GeH4) missed its marks, as only 5 gave a saddle in PBE0. With ωB97M-V added for such saddles, 9 of the same cases give one, and ωB97M-V is off by a mean of 10 kJ/mol (6.3%), and most on Si2H6, whose saddle lies under its products. Its changes between like molecules are 83% off, and too few are clear for a verdict."], "members": [{"member": "SiH3Me (Z = H)", "note": "It's within the check.", "ωB97M-V": 301.2, "PBE0-D3(BJ)": 288.0, "r²SCAN-D4": 282.8, "ωB97M(2)": 307.2, "CCSD(T)": 299.4}, {"member": "SiHMe3 (Z = Me)", "note": "It's within the check.", "ωB97M-V": 317.6, "PBE0-D3(BJ)": 304.3, "r²SCAN-D4": 299.0, "ωB97M(2)": 322.5, "CCSD(T)": 314.9}, {"member": "SiHMe(OEt)2 (Z = OEt, ethoxo)", "note": "It's within the check.", "ωB97M-V": 358.7, "PBE0-D3(BJ)": 343.1, "r²SCAN-D4": 334.8, "ωB97M(2)": 364.0, "CCSD(T)": 355.1}], "agreement": {"margin": 4.0, "all methods": {"on_each_member's_sign": {"agree": 3, "disagree": 0}, "on_each_pair's_order": {"agree": 3, "disagree": 0}}, "PBE0-D3(BJ) against ωB97M-V": {"on_each_member's_sign": {"agree": 3, "disagree": 0}, "on_each_pair's_order": {"agree": 3, "disagree": 0}, "mean_difference": -14.0, "mean_absolute_difference_as_percent_of_the_mean_size": 4.3, "mean_absolute_difference_in_changes_between_members_as_percent_of_their_mean_size": 4.2}, "r²SCAN-D4 against ωB97M-V": {"on_each_member's_sign": {"agree": 3, "disagree": 0}, "on_each_pair's_order": {"agree": 3, "disagree": 0}, "mean_difference": -20.3, "mean_absolute_difference_as_percent_of_the_mean_size": 6.2, "mean_absolute_difference_in_changes_between_members_as_percent_of_their_mean_size": 9.6}, "ωB97M(2) against ωB97M-V": {"on_each_member's_sign": {"agree": 3, "disagree": 0}, "on_each_pair's_order": {"agree": 3, "disagree": 0}, "mean_difference": 5.4, "mean_absolute_difference_as_percent_of_the_mean_size": 1.7, "mean_absolute_difference_in_changes_between_members_as_percent_of_their_mean_size": 1.9}, "CCSD(T) against ωB97M-V": {"on_each_member's_sign": {"agree": 3, "disagree": 0}, "on_each_pair's_order": {"agree": 3, "disagree": 0}, "mean_difference": -2.7, "mean_absolute_difference_as_percent_of_the_mean_size": 0.8, "mean_absolute_difference_in_changes_between_members_as_percent_of_their_mean_size": 3.1}}}]}